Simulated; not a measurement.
{"formula": "La4CoGe2", "space_group": "P2_1/m", "property": "orbital make-up of the electronic states", "method": {"name": "r²SCAN, with Löwdin's projections of the states", "program": "our DFT code", "known_error": "In our tests on 61 crystals, our DFT code and VASP agreed within 0.05 eV on a centre and 1 point on a share nine times in ten, but another choice of orbitals often changes a share by 10 to 60% of itself, and typically moves a centre by 0.1 eV, or by 0.3 for an early metal's d and 0.7 for a metal's p."}, "notes": ["Our DFT code projects the states on free atoms' orbitals, made orthogonal by Löwdin's method, and our own script averages over energy, so counts and shares are approximate.", "A shell's centre is the mean energy of the middle 80% of its filled states, over all its element's atoms, and its marks are the means around their 10% and 90% points. Its count includes its share of the bonds, so a formally empty shell has one too.", "Energies are from the Fermi level, and states are counted down to −12 eV, or −17 for La 5d, Ge 4s and Ge 4p. A shell may have gaps between its marks, so its centre is a mean and needn't be a level. Weight in a distant band can pull a mark far out, and the centre too.", "Densities of states are of both spins, and are converged to about 5%, except beside narrow peaks and in dips. Those at the Fermi level are averaged over about 0.1 eV, so beside a steep edge they take in its tail.", "The rest of the states lies in shells that aren't named, such as most elements' outer s, or in no orbital, as between the atoms. Most metals' empty p shells aren't projected on, so their neighbours' counts and shares take in part of that weight.", "The d shell of La is wide enough to take in part of the neighbours' states, so its weight in the filled states and at the Fermi level can be too high.", "The f shell of La is empty in the free atom, so its count is mixed in from other states, and its weight in the filled states and at the Fermi level depends much on the projection.", "The remaining notes are on the crystal's structure and ground state.", "r²SCAN puts the magnetic metals Cr, Fe and Co too low in energy beside many of their compounds, so one that has been made can seem unstable, most of all where that element is among its competing phases."], "structure": {"cell": {"a": 6.495, "b": 6.765, "c": 8.799, "beta": 98.59}, "sites": [["La", "2e", 0.175, 0.25, 0.0631], ["La", "2e", 0.8344, 0.25, 0.6442], ["La", "4f", 0.3395, 0.5016, 0.7159], ["Co", "2e", 0.4789, 0.25, 0.4036], ["Ge", "2e", 0.1171, 0.25, 0.3972], ["Ge", "2e", 0.6854, 0.25, 0.9624]], "relaxed_in": "r²SCAN", "starting_structure": "a calculated one from the Alexandria database"}, "values": {"filled_shells": {"La 5d": {"electrons_per_atom": 2.2, "centre_eV": -1.7, "lower_mark_eV": -4.9, "upper_mark_eV": -0.4}, "La 4f": {"electrons_per_atom": 0.2, "centre_eV": -1.39, "lower_mark_eV": -2.9, "upper_mark_eV": -0.3}, "Co 3d": {"electrons_per_atom": 7.9, "centre_eV": -1.97, "lower_mark_eV": -2.7, "upper_mark_eV": -1.1}, "Ge 4s": {"electrons_per_atom": 1.4, "centre_eV": -7.86, "lower_mark_eV": -8.3, "upper_mark_eV": -6.8}, "Ge 4p": {"electrons_per_atom": 3.0, "centre_eV": -1.67, "lower_mark_eV": -3.0, "upper_mark_eV": -0.6}}, "states_at_the_fermi_level_per_eV_per_atom": 0.45, "mean_states_per_eV_per_atom_in_ranges_from_the_fermi_level": {"−1.5 to 0 eV": 0.94, "−0.3 to 0 eV": 0.46, "0 to 0.3 eV": 0.58, "0 to 1.5 eV": 0.91}, "shares_at_the_fermi_level_percent": {"La 5d": 60, "Ge 4p": 13, "La 4f": 7, "Co 3d": 7, "Ge 4s": 1, "the rest": 12}, "states_at_the_fermi_level_per_eV_per_atom_of_its_element": {"La 5d": 0.48, "La 4f": 0.057, "Co 3d": 0.21, "Ge 4s": 0.012, "Ge 4p": 0.2}}, "ground_state": {"method": "r²SCAN", "program": "our DFT code", "energy_above_hull_meV_per_atom": 108, "magnetic_order": "none"}, "notes_on_the_results": {"notes": ["Within 1.5 eV of the Fermi level the density of states, per eV and atom and averaged over about 0.1 eV, is highest (1.36) at the lower end of that range. Within 1.5 eV of the Fermi level it is lowest (0.44) at −0.10 eV."]}, "run_times": {"this_property": ["Our DFT code, r²SCAN single point with density of states (14 atoms, 144 k-points, 800-point k-mesh for the density of states): 66 s on 16 vCPUs (AMD EPYC)."]}}